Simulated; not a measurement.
{"formula": "ZrPdAl", "space_group": "Pnma", "property": "relaxed structure and formation energy", "method": {"name": "r²SCAN", "program": "dft", "known_error": "On alloys and other crystals with few anions or none in our tests, it missed measured formation enthalpies by 0.05 eV per atom and volumes by 1.5% on average. Its competing phases and elements may have used any of our builds. Put on one zero, their energies agreed within 0.13 meV per atom in nine of ten, but about one magnetic run in fifty ended in another state."}, "notes": ["A learned potential took the relaxation's first steps, and DFT finished it. No distortion of lower symmetry was looked for, except any that an order of spins or orbitals brings, so the crystal may be unstable against one.", "The hull is built from a list of measured and predicted phases of these elements, in the same method. Most of those were relaxed by a learned potential and then loosely by DFT, which in a few left the potential's cell as it was.", "In our tests the cohesive energies of 22 transition metals missed by 0.4 eV per atom on average, and a compound carries its elements' errors in proportion.", "The states at the Fermi level are averaged over about 0.1 eV.", "The formation energy is relative to ω-Zr (lower in r²SCAN than its usual form), fcc Pd (ferromagnetic in r²SCAN, unlike the real metal; the moments lower that metal by about 10 meV per Pd atom) and fcc Al."], "caution": "Some of these results are doubtful; see the notes after them.", "structure": {"cell": {"a": 6.794, "b": 4.07, "c": 7.629}, "sites": [["Zr", "4c", 0.0118, 0.25, 0.1839], ["Pd", "4c", 0.1522, 0.25, 0.5688], ["Al", "4c", 0.2817, 0.25, 0.8869]], "relaxed_in": "r²SCAN", "before_relaxation": {"source": "a calculated one from the Open Quantum Materials Database", "space_group": "Pnma", "cell": {"a": 6.861, "b": 3.985, "c": 7.734}, "sites": [["Zr", "4c", 0.0161, 0.25, 0.1764], ["Pd", "4c", 0.1482, 0.25, 0.5672], ["Al", "4c", 0.2782, 0.25, 0.8808]]}}, "values": {"formation_energy_eV_per_atom": -0.743, "energy_above_hull_meV_per_atom": 58, "cohesive_energy_eV_per_atom": 5.2, "band_gap_eV": 0.0, "states_at_fermi_level_per_eV_per_atom": 0.65, "unenhanced_sommerfeld_coefficient_mJ_per_K2_per_mol_of_atoms": 1.53, "density_g_per_cm3": 7.07, "volume_Å3_per_atom": 17.58, "magnetic_order": "ferromagnetic", "kind_of_order_is_decided_in_this_method": true, "net_moment_μB_per_formula_unit": 0.61, "dimensions_of_bonding": 3, "is_polar": false, "nearest_neighbours_Å": {"Pd–Al": 2.5, "Zr–Al": 2.9}, "neighbours": {"Zr": "5 Al (2 at 2.90, 1 at 2.91 and 2 at 2.92 Å), 6 Pd at 2.99 to 3.18 Å and 4 Zr (2 at 3.47 and 2 at 3.54 Å)", "Pd": "4 Al (2 at 2.50, 1 at 2.54 and 1 at 2.58 Å), 6 Zr at 2.99 to 3.18 Å and 2 Pd at 3.09 Å", "Al": "4 Pd (2 at 2.50, 1 at 2.54 and 1 at 2.58 Å) and 5 Zr (2 at 2.90, 1 at 2.91 and 2 at 2.92 Å)"}, "shortest_distances_of_other_pairs_Å": {"Al–Al": 3.99}, "lowest_mixture_of_other_formulas": [{"formula": "Zr2PdAl3", "space_group": "P6_3/mmc", "share_of_atoms": 0.5, "formation_energy_eV_per_atom": -0.757, "structure_is_by_analogy": true}, {"formula": "Pd2ZrAl", "space_group": "P6_3/mmc", "share_of_atoms": 0.333, "formation_energy_eV_per_atom": -0.855, "structure_is_from": "OQMD"}, {"formula": "ZrPd", "space_group": "Cmcm", "share_of_atoms": 0.167, "formation_energy_eV_per_atom": -0.68, "structure_is_from": "the Materials Project"}], "energy_above_that_mixture_meV_per_atom": 33}, "notes_on_the_results": {"notes": ["The crystal lies 58 meV per atom above another structure of this formula, one built by analogy with a form of ZrPtAl, in space group P-62c. That structure has a formation energy of −0.801 eV per atom and 17.7 Å³ per atom, and is listed with 18 atoms in its primitive cell. On its own mesh of k-points, that structure's gap is zero in r²SCAN.", "DFT often gives a metal weak moments that the real one lacks, so this one's may not be real."]}, "run_times": {"relaxation_and_ground_state": ["The learned potential PET-MAD, first guess at the structure, which DFT may not use (12 atoms): 9 s on 4 vCPUs (AMD EPYC).", "r²SCAN single point, 7 runs (12 atoms): from 7 s (168 k-points, light settings) to 41 s (168 k-points, spin-polarised, light settings) on 4 vCPUs (AMD EPYC), summing to 2.3 min.", "r²SCAN single point, 5 runs: from 6 s (12 atoms, 450 k-points) to 39 s (24 atoms, 96 k-points, spin-polarised, light settings) on 16 vCPUs (AMD EPYC), summing to 1.7 min.", "r²SCAN relaxation, 2 runs (12 atoms, 200 k-points): 9 s (8 steps) and 19 s (spin-polarised, 6 steps) on 16 vCPUs (AMD EPYC).", "r²SCAN single point with band energies (12 atoms, 450 k-points, bands at 198 k-points, spin-polarised): 17 s on 16 vCPUs (AMD EPYC).", "Together these used 49 vCPU-minutes."]}}